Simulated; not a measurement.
{"formula": "LiFePO4", "space_group": "Pnma", "property": "the gap in a hybrid made for molecules, with unscreened exchange at long range", "method": {"name": "a long-range corrected hybrid, starting from the crystal as relaxed in r²SCAN+U (U = 2.5 eV on Fe)", "program": "dft", "settings": {"hybrid": "CAM-B3LYP"}, "run_in": "CAM-B3LYP", "as_run": ["The DFT code calculated the crystal as relaxed in r²SCAN+U, with no atom moved and in its magnetic order, in CAM-B3LYP, which has 19% exact exchange at short range and 65% at long range, with parameters fitted to molecules."], "in_general": "CAM-B3LYP (Yanai et al., 2004) and LC-ωPBE (Vydrov and Scuseria, 2006) lack a crystal's screening. Spin–orbit coupling and zero-point motion are left out. Allowing for those, in our tests CAM-B3LYP's gaps were 1 to 3 eV too wide in semiconductors and main-group oxides, and LC-ωPBE's 4 to 5, reaching 5 and 7 with partly filled d shells. CAM-B3LYP was within about 1 eV in alkali halides and alkaline-earth fluorides. The DFT code gives the levels and the moments. Our own scripts find the band edges, taking levels between the k-mesh's points from a like hybrid of shorter range."}, "notes": ["The DFT code calculated the crystal as relaxed in r²SCAN+U, with no atom moved and in its magnetic order, in CAM-B3LYP, which has 19% exact exchange at short range and 65% at long range, with parameters fitted to molecules."], "values": {"band_gap_by_CAM-B3LYP_in_eV": 7.66}, "structure": {"cell": {"a": 10.317, "b": 6.009, "c": 4.688}, "sites": [["Li", "4a", 0, 0, 0], ["Fe", "4c", 0.2186, 0.25, 0.4716], ["P", "4c", 0.4063, 0.25, 0.9169], ["O", "4c", 0.044, 0.25, 0.7102], ["O", "4c", 0.4051, 0.25, 0.2419], ["O", "8d", 0.1651, 0.5462, 0.2843]], "relaxed_in": "r²SCAN+U (U = 2.5 eV on Fe)", "starting_structure": "a measured one from the Crystallography Open Database"}, "notes_on_the_results": {"notes": ["Band gap (CAM-B3LYP): 7.66 eV, indirect, from the zone-boundary point k = (0, 0.5, 0.5) to Γ. The least direct gap is 7.69 eV, at Γ. r²SCAN+U's own gap is 3.43 eV, and its least direct gap is 3.46 eV. Here k is in the reciprocal axes of the conventional cell.", "Moments in CAM-B3LYP: Fe 3.46 (3.46 before) μB, with a net moment of 0.00 μB per formula unit."]}, "run_times": {"this_calculation": ["CAM-B3LYP single point (28 atoms, 16 k-points, spin-polarised): 2.1 min on 16 vCPUs (AMD EPYC).", "The DFT code, double-range-separated hybrid single point with band energies (28 atoms, 16 k-points, bands at 4 k-points, spin-polarised): 2.5 min on 16 vCPUs (AMD EPYC).", "Together these used 73 vCPU-minutes."]}}